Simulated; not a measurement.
{"material": "amorphous Ge₄₃Si₁₇Se₄₀", "nominal_atomic_percent": {"Ge": 43.0, "Se": 40.0, "Si": 17.0}, "how_its_cells_were_made": "A learned potential (a NEP) cooled 6 melts of about 100 atoms (starting temperature 1200 K) at 0.7 K/ps, under 0.3 GPa, and another, PET-MAD, annealed them. VASP, in r²SCAN+rVV10 without spin, then relaxed each glass's atoms and volume at 0 K. The melts were cooled under a load, which was chosen to bring six trial glasses near their measured densities. So fast a quench leaves more disorder than a real glass has, and the composition may really crystallise or unmix.", "cell": "Number 1 of 6. One cell's values scatter about the glass's.", "atoms_in_the_cell": {"Ge": 43, "Se": 40, "Si": 17}, "structure": {"method": "A learned potential's quench, last relaxed in r²SCAN+rVV10 by our DFT code.", "cubic_cell_side_angstrom": 13.75, "positions_angstrom": {"Ge": [[5.95, 5.4, 1.76], [10.74, 0.51, 7.03], [3.42, 0.07, 6.93], [0.21, 1.81, 8.97], [2.28, 0.47, 9.12], [1.72, 6.5, 3.88], [0.01, 4.26, 1.03], [7.82, 9.13, 8.09], [6.61, 9.75, 2.89], [0.74, 7.12, 6.18], [0.66, 5.58, 8.09], [2.65, 3.79, 10.97], [12.18, 7.99, 6.67], [8.67, 8.82, 1.65], [10.37, 10.42, 7.88], [0.48, 7.62, 1.79], [7.67, 5.34, 3.66], [2.15, 12.49, 10.9], [1.13, 11.93, 7.78], [2.7, 8.52, 1.01], [11.76, 4.14, 2.49], [10.28, 10.92, 10.36], [9.32, 4.37, 1.85], [6.89, 0.06, 2.38], [12.57, 11.49, 6.94], [1.93, 8.89, 12.38], [11.52, 11.35, 1.94], [2.78, 10.15, 10.39], [13.67, 12.45, 11.93], [3.95, 6.89, 2.47], [7.58, 2.42, 2.23], [9.13, 6.63, 0.51], [11.14, 9.47, 12.25], [2.94, 5.11, 8.92], [13.52, 10.15, 12.77], [6.72, 3.92, 12.36], [13.46, 5.61, 10.36], [13.02, 2.55, 13.08], [0.28, 3.26, 10.96], [11.76, 0.79, 9.25], [4.03, 1.94, 10.18], [13.04, 6.39, 13.74], [0.09, 3.4, 7.1]], "Se": [[8.05, 6.93, 7.06], [13.07, 8.82, 8.93], [12.89, 9.91, 5.06], [4.94, 13.07, 3.52], [4.97, 10.58, 9.46], [7.15, 12.79, 0.25], [11.11, 6.18, 10.6], [12.36, 2.16, 3.72], [9.11, 13.38, 3.39], [1.94, 4.11, 3.67], [9.83, 10.63, 0.28], [5.77, 0.57, 7.09], [12.43, 13.55, 1.7], [10.52, 2.7, 9.96], [6.83, 6.34, 13.32], [7.84, 8.18, 10.41], [4.92, 5.52, 5.97], [9.93, 2.67, 6.42], [5.59, 3.15, 0.8], [10.1, 0.11, 12.54], [5.45, 7.99, 3.98], [9.26, 3.77, 13.07], [13.52, 10.1, 1.47], [7.17, 3.81, 8.49], [5.3, 0.7, 11.73], [12.18, 13.34, 5.43], [2.33, 0.58, 0.56], [6.75, 3.19, 4.3], [10.19, 8.33, 3.46], [7.21, 10.46, 5.13], [8.96, 12.55, 7.15], [2.24, 1.01, 5.07], [3.03, 11.6, 6.28], [2.73, 10.35, 2.62], [2.84, 5.37, 12.8], [5.68, 9.63, 12.99], [4.78, 6.6, 9.49], [8.05, 11.82, 10.75], [11.62, 5.45, 4.6], [2.57, 8.49, 6.89]], "Si": [[1.04, 6.67, 12.1], [1.41, 9.67, 8.46], [11.5, 12.91, 10.98], [6.21, 5.82, 7.84], [0.11, 0.32, 13.66], [2.02, 3.15, 5.74], [9.05, 11.75, 4.94], [3.59, 13.22, 12.69], [4.77, 11.22, 2.23], [10.98, 7.13, 12.68], [10.79, 2.25, 12.2], [3.8, 3.88, 7.08], [11.96, 3.4, 5.58], [5.31, 2.51, 8.22], [5.14, 11.75, 0.02], [10.84, 10.42, 4.09], [6.65, 10.03, 10.94]]}}, "density": {"method": "The volume that VASP's r²SCAN+rVV10 gave after the learned potential's quench.", "known_error": "It was about 4% under the measured density in 32 chalcogenide glasses and films.", "g_per_cm3": 4.32}, "thermal_conductivity": {"method": "Calculated by the harmonic theory of Allen and Feldman, in r²SCAN+rVV10 without spin, by our plane-wave PAW DFT code. That relaxed the cell's atoms again at its volume, to 0.003 eV/Å, and found its force constants by perturbation theory, at 300 eV and Γ. They were interpolated to 4×4×4 wavevectors, with the long-ranged forces of the Born charges. A mode's diffusivity sums its couplings to the others by the heat flux, and we gave that sum's delta function a Gaussian's standard deviation of 0.51 meV, which is four spacings of the lower half of the modes. The modes have Bose–Einstein statistics, and the structure is frozen at every temperature. Anharmonicity, the long free paths of sound waves, any electrons' heat and a film's interfaces are left out.", "known_error": "It usually reads low, and it failed its check on changes. For about 35 chalcogenide glasses and films at room temperature, it gave a median of about 0.75 of the measured value, and 0.6 to 1.15 for eight in ten. Most bulk selenides read about 0.7, as did Ge₂Sb₂Te₅, the best-measured film, while one laboratory's films and two Te-rich glasses mostly read high. It followed the changes among bulk Ge–Ga–Se glasses, but among like tellurides it did worse than assuming none. Other temperatures are unchecked, and many such glasses soften or crystallise below 600 K.", "at_300_k_w_per_m_k": 0.215, "along_x_y_and_z_at_300_k_w_per_m_k": [0.202, 0.245, 0.199], "by_temperature_w_per_m_k": {"100 K": 0.185, "150 K": 0.202, "200 K": 0.209, "250 K": 0.213, "300 K": 0.215, "400 K": 0.218, "500 K": 0.219, "600 K": 0.219}}, "dielectric_response": {"method": "Perturbation theory in r²SCAN+rVV10 by our DFT code, on one shifted k-point, with the ions' part from the harmonic modes at Γ. One soft mode can dominate that part in a cell.", "known_error": "These weren't checked against measurements, and defect levels in a quenched cell's gap can inflate them. In 99 chalcogenide cells the electronic constant was a median 6% above that of a method in VASP, and the static one 9%. In this cell, the program warned that the k-points may be too few for this response.", "electronic_dielectric_constant": 12.4, "static_dielectric_constant": 17.7, "mean_born_charges_e": {"Ge": 0.98, "Se": -1.73, "Si": 1.57}}, "run_times": ["r²SCAN+rVV10 relaxation, perturbation theory with a field and Allen–Feldman sums in our DFT code (100 atoms): 943 s on 16 vCPUs (AMD EPYC)."]}